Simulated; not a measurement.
{"formula": "Y2Sc3Ga4", "space_group": "P2_1/c", "property": "orbital make-up of the electronic states", "method": {"name": "r²SCAN, with Löwdin's projections of the states", "program": "our DFT code", "known_error": "In our tests on 61 crystals, our DFT code and VASP agreed within 0.05 eV on a centre and 1 point on a share nine times in ten, but another choice of orbitals often changes a share by 10 to 60% of itself, and typically moves a centre by 0.1 eV, or by 0.3 for an early metal's d and 0.7 for a metal's p."}, "notes": ["Our DFT code projects the states on free atoms' orbitals, made orthogonal by Löwdin's method, and our own script averages over energy, so counts and shares are approximate.", "A shell's centre is the mean energy of the middle 80% of its filled states, over all its element's atoms, and its marks are the means around their 10% and 90% points. Its count includes its share of the bonds, so a formally empty shell has one too.", "Energies are from the Fermi level, and states are counted down to −17 eV. A shell may have gaps between its marks, so its centre is a mean and needn't be a level. Weight in a distant band can pull a mark far out, and the centre too.", "Densities of states are of both spins, and are converged to about 5%, except beside narrow peaks and in dips. Those at the Fermi level are averaged over about 0.1 eV, so beside a steep edge they take in its tail.", "The rest of the states lies in shells that aren't named, such as most elements' outer s, or in no orbital, as between the atoms. Most metals' empty p shells aren't projected on, so their neighbours' counts and shares take in part of that weight.", "The d shells of Y and Sc are wide enough to take in part of the neighbours' states, so their weight in the filled states and at the Fermi level can be too high."], "values": {"filled_shells": {"Y 4d": {"electrons_per_atom": 2.0, "centre_eV": -1.59, "lower_mark_eV": -5.7, "upper_mark_eV": -0.3}, "Sc 3d": {"electrons_per_atom": 1.7, "centre_eV": -1.27, "lower_mark_eV": -4.7, "upper_mark_eV": -0.2}, "Ga 4s": {"electrons_per_atom": 1.2, "centre_eV": -6.16, "lower_mark_eV": -7.7, "upper_mark_eV": -3.6}, "Ga 4p": {"electrons_per_atom": 2.6, "centre_eV": -1.6, "lower_mark_eV": -4.6, "upper_mark_eV": -0.4}}, "states_at_the_fermi_level_per_eV_per_atom": 0.53, "mean_states_per_eV_per_atom_in_ranges_from_the_fermi_level": {"−1.5 to 0 eV": 0.9, "−0.3 to 0 eV": 0.67, "0 to 0.3 eV": 0.36, "0 to 1.5 eV": 0.73}, "shares_at_the_fermi_level_percent": {"Sc 3d": 38, "Ga 4p": 31, "Y 4d": 27, "Ga 4s": 1, "the rest": 3}, "states_at_the_fermi_level_per_eV_per_atom_of_its_element": {"Y 4d": 0.63, "Sc 3d": 0.61, "Ga 4s": 0.009, "Ga 4p": 0.37}}, "structure": {"cell": {"a": 7.565, "b": 7.545, "c": 7.257, "beta": 107.8}, "sites": [["Y", "4e", 0.3047, 0.1773, 0.4263], ["Sc", "2a", 0, 0, 0], ["Sc", "4e", 0.2531, 0.6768, 0.252], ["Ga", "4e", 0.0038, 0.1212, 0.6259], ["Ga", "4e", 0.4211, 0.5331, 0.6346]], "relaxed_in": "r²SCAN", "starting_structure": "a calculated one from the Alexandria database"}, "ground_state": {"method": "r²SCAN", "program": "our DFT code", "energy_above_hull_meV_per_atom": 0, "magnetic_order": "none"}, "notes_on_the_results": {"notes": ["Within 1.5 eV of the Fermi level the density of states, per eV and atom and averaged over about 0.1 eV, is highest (1.29) at −0.40 eV. It stays above half of that from −1.33 to −0.18 eV. Within 1.5 eV of the Fermi level it is lowest (0.29) at +0.25 eV."]}, "run_times": {"this_property": ["Our DFT code, r²SCAN single point with density of states (18 atoms, 5×5×5 k-mesh, 810-point k-mesh for the density of states): 99 s on 16 vCPUs (AMD EPYC)."]}}